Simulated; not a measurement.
{"step": "COH* → OH* + C*", "face": "IrAl(110)", "about": "Part of a network of reactions for the thermal atomic layer deposition of IrAl on itself. The slab was cut from the crystal at rev-vdW-DF2's lattice (a = 3.006 Å), and is 6.5 Å thick, with its lowest 50% of atoms held and Al and Ir outermost. In rev-vdW-DF2 it had the lowest surface energy, by only 1 to 3%, of 8 endings of 5 low-index faces that aren't polar, each in its smallest cell, at chemical potentials midway between those of the film's equilibria with its two neighbouring solids. In rev-vdW-DF2's tests of this slab with Cl, CO and an adatom, a finer k-mesh than the energies' moved an energy of adsorption by up to 0.04 eV (2.2%), a wider cell (where the site was the same) by 0.02 eV (1.0%), and more held layers by 0.08 eV (4.1%), where the percentages are of those energies' mean size.", "method": "Plane-wave PAW DFT in our DFT code. rev-vdW-DF2 made the structures and vibrations, from starts that learned potentials proposed, and r²SCAN+rVV10, optB88-vdW and RPBE are single points on those structures. optB88-vdW is close kin to rev-vdW-DF2, so their agreement shows little, and RPBE has no dispersion, so it binds large fragments too weakly. A star marks what is adsorbed. Each fragment is alone in its cell on a clean face, where a film that grows is crowded and rough. Energies are electronic, with no zero-point energy unless they say so. The slab is Al32Ir32, with its lowest 32 atoms held, in a cell of 1.02 nm² by 22.5 Å, with a dipole correction. Its k-mesh is 2×2 shifted for structures and 3×3 for energies, which are extrapolated from a Gaussian smearing of 0.2 eV. Each energy had a search for lower electronic states. rev-vdW-DF2's also tested for a magnet, and the other methods have spin only where it found one. Wavenumbers are with the slab held still, so by the reduced mass the stretch of a bond to one of its atoms is too low, by up to about half where that atom is much the lighter. Reactants and products are each at their lowest found, and apart, from runs that aren't among those timed here. Atoms count as bonded within 1.22 times the sum of their covalent radii plus 0.1 Å, and hollows of different stacking aren't told apart.", "search": "The learned potential PET-MAD began 18 scans and 40 guesses with the bonds half made, and refined the lowest, which it also tried at 24 other places. Another learned potential climbed from 32 copies of the lowest tops. DFT tried 1 of the lowest paths, and a lower one may exist. Moves between sites and conformers are taken to be faster than the step. One calculator jumped between all these structures, which is the likely cause of any warning on its trajectory's energy.", "known_errors": ["Against 15 barriers of small molecules on Ru, Rh, Ir and NiAl, derived from measurements (three are those of functionals that match molecular beams, one of them RPBE), the mean absolute error was 0.41 eV (46% of the mean size) in rev-vdW-DF2, 0.50 (55%) in r²SCAN+rVV10, 0.35 (39%) in optB88-vdW and 0.16 (18%) in RPBE. On average rev-vdW-DF2 put the 7 from the gas 0.56 eV (77%) too low, the 5 splittings on the surface 0.29 eV (31%) too low and the 3 recombinations 0.28 eV (22%) too high. In rev-vdW-DF2, 29 differences between them of over 0.2 eV (0.87 on average) were 58% off, and 86% had the right sign. So rev-vdW-DF2 missed our pass mark (0.2 eV and 25%, with differences under 50% off and 85% right in sign). RPBE met it. Trends between faces are barely tested. No measured case had a halogen, a precursor or a large ligand, or was on Mo or a silicide.", "A random 162 steps were searched again on PET-MAD alone, about three times as hard and from another seed. In rev-vdW-DF2 its top was over 0.1 eV lower (about 14% of a typical barrier) in 24, and that much higher in 11. Only 10 of the lower ones were converged saddles that lead to the products, and those were at most 0.5 eV lower.", "As a test of the program alone, VASP made r²SCAN+rVV10 single points on the same structures for 1099 steps of smaller fragments without spin. Its barriers differed from our DFT code's by a mean 0.004 eV (0.6% of their mean size), and by at most 0.03."], "outcome": "The top is a saddle that was converged on DFT's forces, with a negative curvature along its mode. DFT relaxations from its two sides gave the structures before and after it. Those could stop at 0.05 eV/Å, so either may be a shelf and no true minimum.", "top_above_the_reactants_eV": {"rev-vdW-DF2": 0.99, "r²SCAN+rVV10": 1.1, "optB88-vdW": 0.87, "RPBE": 1.08, "range": "0.23 eV, 23% of their mean size (0.23 eV without RPBE)"}, "reaction_energy_eV": {"rev-vdW-DF2": 0.41, "r²SCAN+rVV10": 0.37, "optB88-vdW": 0.27, "RPBE": 0.87, "range": "0.60 eV, 125% of their mean size (0.14 eV without RPBE)", "signs": "agree"}, "rates": {"about": "By transition-state theory, at kT/h over the highest in free energy of the top and the two sides, with no tunnelling, diffusion or count of equivalent paths. Where two fragments meet, a constant is per site, and is to be multiplied by both coverages. The adsorbate's atoms vibrate harmonically on a rigid slab, with imaginary modes and those under 50 cm⁻¹ raised to that, which understates the entropy of what is loosely bound.", "°C": [200, 300, 400], "forward": {"rev-vdW-DF2_zero_point_change_to_the_top_eV": -0.06, "rev-vdW-DF2_prefactor_over_the_top_at_300_°C_per_s": "3.2e+12", "log10_rate_constant_per_s": {"rev-vdW-DF2": [2.6, 4.4, 5.6], "r²SCAN+rVV10": [1.4, 3.4, 4.8], "optB88-vdW": [3.9, 5.4, 6.5], "RPBE": [1.6, 3.6, 4.9], "range": [2.5, 2.0, 1.7], "range_without_RPBE": [2.5, 2.0, 1.7]}}, "backward": {"rev-vdW-DF2_zero_point_change_to_the_top_eV": -0.01, "rev-vdW-DF2_prefactor_over_the_top_at_300_°C_per_s": "5.5e+12", "log10_rate_constant_per_s": {"rev-vdW-DF2": [6.7, 7.7, 8.5], "r²SCAN+rVV10": [5.1, 6.4, 7.4], "optB88-vdW": [6.5, 7.6, 8.4], "RPBE": [10.6, 11.0, 11.2], "range": [5.5, 4.6, 3.8], "range_without_RPBE": [1.6, 1.3, 1.1]}}}, "in_rev-vdW-DF2": {"apart": {"COH*": "C to 2 Ir", "C*": "C to 2 Al and 2 Ir", "OH*": "O to 2 Al and 1 Ir"}, "along_the_path": {"before": {"eV_against_the_top_on_the_structures_mesh": -0.94, "parting_C1–O2_Å": 1.32, "bonded": "C to 2 Ir"}, "top": {"eV_against_the_top_on_the_structures_mesh": 0.0, "parting_C1–O2_Å": 1.92, "bonded": "C to 1 Al and 2 Ir; O to 1 Al"}, "after": {"eV_against_the_top_on_the_structures_mesh": -0.61, "parting_C1–O2_Å": 3.17, "bonded": "C to 1 Al and 2 Ir; O to 1 Al"}}, "at_the_top": {"bonds_to_the_slab_Å": {"C1–Ir(s)": [1.91, 1.92], "C1–Al(s)": [2.33], "O2–Al(s)": [1.83]}, "own_bonds_Å": {"O2–H3": 0.98}, "bader_charge_e": -1.05, "bader_charges_e": {"C1": -0.44, "O2": -1.17, "H3": 0.56}, "work_function_eV": {"clean": 5.22, "with_it": 5.04}, "d_band_centre_of_the_bonded_atoms_when_clean_eV": -1.69, "largest_move_of_a_slab_atom_Å": 0.62, "wavenumbers_cm-1": "219i 161 242 475 538 577 682 684 3640", "structure_Å": "C1 0.00 0.00 1.12; O2 1.31 -0.86 2.22; H3 0.83 -1.55 2.71; Al(s) 1.86 -1.28 0.53; Ir(s) 0.68 1.28 -0.13; Ir(s) -1.00 -1.06 -0.13"}}, "run_times": ["a search for a fragment's poses with the learned potential PET-MAD (67 atoms): 147 s on 16 vCPUs (AMD EPYC).", "a search for a step's saddles with the learned potential PET-MAD (67 atoms): 997 s on 16 vCPUs (Intel Xeon).", "rev-vdW-DF2 search for a saddle and its ends in our DFT code, with the learned potential PET-MAD choosing the steps (67 atoms): 418 s on 16 vCPUs (Intel Xeon).", "rev-vdW-DF2 relaxation of a slab in our DFT code (64 atoms): 18 s on 16 vCPUs (AMD EPYC).", "rev-vdW-DF2 single point on a slab in our DFT code, with a search for lower electronic states, 3 runs (64 to 67 atoms): 18 to 206 s each on 16 vCPUs (AMD EPYC).", "r²SCAN+rVV10 single point on a slab in our DFT code, with a search for lower electronic states, 2 runs (64 to 67 atoms): 67 to 129 s each on 16 vCPUs (AMD EPYC, Intel Xeon).", "optB88-vdW single point on a slab in our DFT code, with a search for lower electronic states, 2 runs (64 to 67 atoms): 24 to 36 s each on 16 vCPUs (AMD EPYC).", "RPBE single point on a slab in our DFT code, with a search for lower electronic states, 2 runs (64 to 67 atoms): 18 to 37 s each on 16 vCPUs (AMD EPYC, Intel Xeon).", "searches for saddles and their ends with a learned potential, and not DFT (67 atoms): 16 s on one shared H100.", "rev-vdW-DF2 force constants of an adsorbate by finite differences in our DFT code (67 atoms): 687 s on 16 vCPUs (Intel Xeon)."]}